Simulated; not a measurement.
{"formula": "Ni3PtSi4", "space_group": "P2_1/m", "property": "dilute substitutional solute", "of": {"solute": "W"}, "method": {"name": "r²SCAN supercell, relaxed in a fixed cell and corrected for its strain", "program": "dft", "known_error": "In pure non-magnetic metals, plain r²SCAN missed 22 measured heats of solution by 0.13 eV on average and up to 0.5, 32 changes of volume by 0.6 Å³ and up to 3.8, with transition metals' the worst, and 18 bindings with a vacancy by 0.07 eV and up to 0.2, and all three heats at saturation were 0.3 to 0.7 eV too high; no compound was checked."}, "notes": ["One atom of W took the place of one of Pt or Ni or Si in a supercell of 96 atoms that repeats every 10.4 Å, and the atoms were relaxed in the fixed cell. Each of eight unlike sites was calculated.", "No site between the atoms was calculated. Each relaxation kept its starting symmetry, so a lower form with less would have been missed. Zero-point motion and the entropy of vibrations are left out.", "An element's sites are numbered in the order in which the structure lists them.", "The values leave out spin–orbit coupling."], "values": {"replaces": "Pt", "heat_of_solution_from_its_element_eV": 0.61, "chemical_potential_of_the_replaced_atom_for_that_heat_from_its_element_eV": -1.3, "heat_of_solution_at_saturation_eV": 1.13, "change_of_volume_Å3_per_solute_atom": 0.5}, "structure": {"cell": {"a": 5.217, "b": 3.423, "c": 11.401, "beta": 90.28}, "sites": [["Ni", "2e", 0.0028, 0.25, 0.3506], ["Ni", "2e", 0.5063, 0.25, 0.9011], ["Ni", "2e", 0.5065, 0.25, 0.4096], ["Pt", "2e", 0.0048, 0.25, 0.8423], ["Si", "2e", 0.1781, 0.25, 0.5401], ["Si", "2e", 0.2009, 0.25, 0.0415], ["Si", "2e", 0.6632, 0.25, 0.219], ["Si", "2e", 0.676, 0.25, 0.6957]], "relaxed_in": "r²SCAN", "starting_structure": "an ordered model of a disordered alloy, made by putting other elements into a structure from the Materials Project or the Crystallography Open Database and relaxing it with the learned potential PET-OMat"}, "ground_state": {"method": "r²SCAN", "program": "dft", "energy_above_hull_meV_per_atom": 6, "magnetic_order": "none"}, "notes_on_the_results": {"notes": ["Its heat of solution on Pt is 0.61 eV, counted from bcc W (space group Im-3m). That is for the growth of the host that favours the solute most, with a chemical potential, counted from the element at 0 K, of −1.30 eV for Pt, in equilibrium with solid NiSi from the Materials Project and solid NiSi₂ from the Materials Project. It would be 0.83 eV on Ni2, 0.89 eV on Ni3, 1.25 eV on Ni1, 2.52 eV on Si4, 2.61 eV on Si1, 2.84 eV on Si3 and 3.43 eV on Si2, in the growth that favours each. So those differences aren't site preferences. In a growth in which the host is poorest in Pt, the W prefers the site of Pt to that of Ni2 by 0.22 eV. In a growth in which the host is poorest in Ni, the W prefers the site of Pt to that of Ni2 by 0.22 eV. In a growth in which the host is poorest in Si, the W prefers the site of Pt to that of Ni2 by 0.22 eV. At saturation the heat on Pt is 1.13 eV, with chemical potentials, counted from the elements at 0 K, of −0.31 eV for W and −1.10 eV for Pt, in equilibrium with solid NiSi from the Materials Project, solid WSi₂ from the Materials Project and solid WNiSi from our own calculations. That heat depends on how stable solid WNiSi really is, for which only a predicted structure was used. The higher that is, the less dissolves.", "Relaxing moves the nearest atoms: 6 Si by between 0.10 Å inwards and 0.06 Å outwards; 4 Ni by 0.05 Å outwards on average. By the cell's stress and the host's bulk modulus, each atom of W would swell the crystal by 0.5 Å³, or 4% of a mean atom's volume. The W has next to no moment."]}, "run_times": {"this_property": ["Choice of a supercell: 2 s on 16 vCPUs (Intel Xeon).", "r²SCAN single point, 19 runs: from 23 s (16 atoms, 720 k-points) to 8.1 min (96 atoms, 120 k-points) on 16 vCPUs (AMD EPYC), summing to 87 min.", "r²SCAN relaxation in a fixed cell, 16 runs (96 atoms, 3×3×3 k-mesh): from 2.5 min (5 steps) to 4.6 min (9 steps) on 16 vCPUs (AMD EPYC), summing to 53 min.", "Together these used 37 vCPU-hours.", "Its runs, timed or not, include those on the perfect crystal, but not any shared ones behind its elements' energies and its competing phases."]}}